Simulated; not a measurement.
{"material": "amorphous SiO₂/largely crystalline HfO₂ with an oxide layer of 50% Sm and 50% Te", "family": "dipole layers between amorphous silica and largely crystalline hafnia", "design": {"dopant": "Sm", "codopant": "Te", "share": 50}, "added_cations_1e14_per_cm2": {"Sm": 3.63, "Te": 3.63}, "method": "Learned potentials made this structure. NEP89 quenched the two films, and PET-MAD relaxed them, and then, with every mass set to 25 u, melted the middle of the stack at 5000 K, held it at 3200 K for 4.5 ps, cooled it to 1400 K in 9 ps and then to 100 K, and relaxed it. r²SCAN in our DFT code at 500 eV (PAW, Γ point, dipole correction) then relaxed it for up to 12 steps, towards 0.12 eV/Å. Atoms tagged 0 stayed where the potentials put them, and those tagged 2 moved as one body. The undoped stacks' and crystalline oxides' values were calculated beforehand in our DFT code, with the same PAW files. A threshold shift is the vacuum step of a blank, which is the same stack with a layer of HfO₂, less this stack's. The learned potential is poor for open 4f shells, so it melted Y in place of Sm, and only the DFT relaxation tells the two apart. There Sm is trivalent, with its 4f electrons held in the core, so their levels are left out of the gap.", "check_against_measurements": "This method missed its check: for six elements, differences between mean shifts were 0.32 V off, where 0.25 was allowed and predicting no change gives 0.44. That supports a large change's direction, and not its size. The other quantities are unchecked. No measured shift was compared for Sm. No measured shift was compared for Te.", "limits": "There is no silicon channel, gate metal or fixed charge, and the layer was put at the interface by hand. The potentials have no explicit long-range electrostatics. PET-MAD's energies favour large dipoles more than r²SCAN's do, so it probably exaggerates differences between layers. The slab's free faces can set its gap. The melt's height is fixed by an assumed volume for each oxide, which the added thickness mostly repeats.", "note": "This is one small glass. Its step scatters from glass to glass by 0.6 to 1.2 V, depending on the layer, so only the mean of many is a prediction. A state's shares are as our DFT code divides it among the atoms, and another division would give other shares.", "caution": "Some of these results are doubtful; see the notes after them.", "zero_of_the_shifts": "The blank only adds HfO₂ to HfO₂, which should shift nothing, yet its vacuum step lies 0.26 ± 0.05 V from that of the stack with no layer, for an unknown cause. So the zero of these shifts is unsure by about that much, and those from the blank were mostly more negative than the measured ones.", "threshold_shift_of_all_cells_V": {"mean": -0.492, "standard_error": 0.078, "cells": 128, "mean_from_the_stack_with_no_layer": -0.228}, "r2SCAN": {"vacuum_step_hafnia_less_silica_eV": -2.416, "slab_gap_eV": 3.325, "highest_filled_state_shares": {"O": 0.93, "Si": 0.04, "Hf": 0.0, "Sm": 0.01, "Te": 0.02}, "lowest_empty_state_shares": {"O": 0.4, "Si": 0.0, "Hf": 0.59, "Sm": 0.0, "Te": 0.02}, "threshold_shift_V": 1.126, "largest_force_left_eV_per_angstrom": 0.748, "dopants": {"Sm": {"effective_coordination_number": 5.41, "oxygen_bond_angstrom": 2.32, "share_of_its_oxygens_on_Si": 0.5, "share_of_its_oxygens_on_Hf": 0.45}, "Te": {"effective_coordination_number": 3.59, "oxygen_bond_angstrom": 1.947, "share_of_its_oxygens_on_Si": 0.33, "share_of_its_oxygens_on_Hf": 0.4}}, "Si_O_Si_bridges": 41, "oxygens_on_one_Si": 14, "O_O_bonds": 0}, "structure_from_the_learned_potentials": {"cell_angstrom": [10.5, 10.5, 30.0], "elements": "O Si O Si O O O Si Si Si Si O O O O O O O Si O O O O O O O O Si Si O O O Si Si Si Si O O O O O Si O Si Si O O Si O O O Si Si Si O O Si O O O O O O O O O O Si Si O O Si O O O Hf Hf O O O O Hf Hf O O Hf O O O Hf Hf O Hf O O O O O O Hf Hf Hf O Hf Hf O O O O O O O O O Hf Hf Hf O O O O Hf Hf O O O Hf O O Hf O Hf Hf O Hf O O O O Hf O O O O O O Sm Sm O Te O O O O O O O O Te Sm O O Te Sm Te O", "tags": "0001110010001000011100110010001011000011000011100001111111001111101111101221112211222212211111211122221112111111111222212222221111212121221222221111111111111111111111", "positions_angstrom": [[5.39, 8.342, 6.07], [2.246, 3.444, 6.154], [2.34, 6.485, 8.138], [2.576, 9.033, 11.568], [10.306, 4.852, 11.814], [6.055, 7.693, 13.216], [1.194, 2.421, 5.437], [0.856, 8.887, 6.653], [7.587, 3.945, 10.211], [4.861, 2.137, 6.769], [2.404, 6.354, 6.509], [0.125, 1.775, 7.762], [9.708, 9.117, 10.67], [1.341, 10.381, 6.215], [5.27, 7.155, 8.386], [6.27, 3.005, 6.781], [5.158, 4.375, 8.629], [3.817, 2.652, 10.759], [2.562, 1.605, 11.141], [4.65, 6.033, 11.621], [3.773, 2.955, 5.862], [7.704, 4.504, 8.664], [10.299, 4.026, 15.54], [1.818, 2.417, 15.858], [3.962, 6.274, 6.14], [1.108, 8.76, 8.25], [2.518, 8.101, 10.274], [6.443, 4.4, 7.634], [5.823, 9.786, 6.684], [7.312, 9.922, 6.095], [7.818, 0.29, 10.706], [1.628, 7.661, 5.914], [8.975, 5.58, 12.31], [8.44, 1.533, 11.593], [0.986, 2.712, 8.742], [5.941, 8.342, 9.242], [6.418, 5.698, 6.641], [5.719, 9.681, 8.313], [3.021, 0.031, 11.147], [1.127, 9.062, 12.362], [4.353, 1.982, 8.32], [0.433, 1.247, 6.258], [5.031, 0.62, 6.21], [8.786, 10.09, 6.648], [9.948, 8.675, 12.24], [5.351, 8.456, 10.723], [3.63, 8.365, 12.598], [1.553, 7.498, 9.152], [9.752, 8.802, 6.385], [9.444, 0.815, 5.796], [1.853, 4.984, 5.819], [1.376, 4.017, 15.741], [0.703, 5.012, 10.466], [4.94, 7.531, 12.002], [9.513, 9.516, 13.516], [2.123, 1.933, 12.642], [5.835, 6.866, 14.592], [6.194, 3.073, 10.382], [0.121, 3.906, 9.389], [8.699, 10.322, 8.263], [7.556, 8.326, 9.46], [8.62, 2.782, 10.577], [7.19, 6.457, 15.337], [0.441, 6.536, 9.851], [1.544, 1.757, 9.91], [2.088, 3.343, 7.753], [2.195, 4.773, 10.908], [8.472, 9.648, 9.743], [4.815, 3.026, 9.507], [8.574, 4.969, 13.782], [9.363, 7.161, 12.406], [5.295, 6.881, 6.784], [6.104, 4.051, 20.85], [7.739, 0.625, 24.559], [7.41, 9.375, 22.746], [2.134, 4.196, 19.075], [4.607, 9.629, 20.497], [9.864, 1.364, 12.247], [10.179, 0.63, 24.508], [4.882, 9.382, 22.55], [3.273, 2.554, 18.505], [4.908, 5.688, 20.458], [1.048, 4.125, 23.035], [2.488, 4.124, 24.561], [4.929, 7.63, 24.508], [8.884, 5.875, 24.135], [0.608, 2.878, 18.71], [7.738, 4.125, 24.563], [2.161, 2.375, 22.747], [10.038, 2.529, 20.309], [3.632, 5.827, 16.021], [5.889, 9.154, 18.892], [7.068, 0.602, 18.767], [5.737, 7.615, 20.927], [2.489, 0.624, 24.561], [8.021, 4.403, 16.967], [3.321, 6.144, 19.282], [0.297, 0.647, 20.747], [7.411, 2.376, 22.748], [3.633, 5.874, 24.136], [3.634, 9.374, 24.134], [6.298, 4.127, 23.036], [0.918, 7.716, 20.835], [7.343, 4.032, 18.836], [7.275, 7.775, 19.368], [2.161, 9.375, 22.746], [0.848, 4.16, 20.911], [8.355, 7.754, 17.696], [2.022, 4.734, 17.055], [8.445, 0.007, 17.284], [5.643, 0.945, 14.97], [5.625, 0.542, 17.434], [3.271, 9.0, 19.13], [2.323, 4.771, 14.644], [4.576, 2.356, 20.297], [1.047, 0.625, 23.035], [8.884, 2.376, 24.136], [10.179, 4.13, 24.505], [10.133, 2.382, 22.551], [2.636, 7.519, 16.896], [7.739, 7.625, 24.56], [1.048, 7.625, 23.033], [8.884, 9.375, 24.135], [2.488, 7.624, 24.559], [10.132, 9.384, 22.549], [10.132, 5.884, 22.549], [1.954, 7.545, 18.716], [8.851, 4.422, 20.129], [8.232, 9.708, 19.826], [10.124, 5.9, 20.495], [2.161, 5.874, 22.746], [10.042, 9.303, 20.439], [6.298, 7.625, 23.035], [3.503, 0.734, 20.664], [6.298, 0.625, 23.034], [3.147, 0.391, 16.494], [7.411, 5.874, 22.749], [10.18, 7.63, 24.506], [0.698, 5.907, 18.858], [3.634, 2.374, 24.137], [4.883, 2.381, 22.552], [4.928, 4.129, 24.508], [4.929, 0.627, 24.507], [4.882, 5.884, 22.551], [4.721, 5.709, 14.295], [6.059, 0.666, 20.705], [0.564, 0.602, 13.695], [3.516, 4.498, 12.594], [5.945, 2.598, 18.689], [8.875, 5.506, 15.623], [4.724, 4.519, 16.87], [0.24, 8.974, 18.437], [8.377, 2.121, 19.271], [7.374, 1.847, 12.818], [0.428, 0.155, 16.026], [4.881, 3.046, 13.553], [7.782, 5.199, 11.249], [3.554, 4.064, 20.605], [1.58, 1.082, 17.288], [4.696, 2.315, 16.601], [8.819, 7.415, 20.597], [6.445, 5.905, 19.057], [5.546, 1.353, 13.167], [4.435, 9.238, 17.09], [9.507, 9.068, 16.819], [4.995, 7.606, 15.797]]}, "structure_after_r2SCAN": {"cell_angstrom": [10.5, 10.5, 30.0], "elements": "O Si O Si O O O Si Si Si Si O O O O O O O Si O O O O O O O O Si Si O O O Si Si Si Si O O O O O Si O Si Si O O Si O O O Si Si Si O O Si O O O O O O O O O O Si Si O O Si O O O Hf Hf O O O O Hf Hf O O Hf O O O Hf Hf O Hf O O O O O O Hf Hf Hf O Hf Hf O O O O O O O O O Hf Hf Hf O O O O Hf Hf O O O Hf O O Hf O Hf Hf O Hf O O O O Hf O O O O O O Sm Sm O Te O O O O O O O O Te Sm O O Te Sm Te O", "tags": "0001110010001000011100110010001011000011000011100001111111001111101111101221112211222212211111211122221112111111111222212222221111212121221222221111111111111111111111", "positions_angstrom": [[5.39, 8.342, 6.07], [2.246, 3.444, 6.154], [2.34, 6.485, 8.138], [2.54, 8.98, 11.608], [10.275, 4.902, 11.792], [6.143, 7.678, 13.012], [1.194, 2.421, 5.437], [0.856, 8.887, 6.653], [7.56, 3.984, 10.216], [4.861, 2.137, 6.769], [2.404, 6.354, 6.509], [0.125, 1.775, 7.762], [9.705, 9.157, 10.682], [1.341, 10.381, 6.215], [5.27, 7.155, 8.386], [6.27, 3.005, 6.781], [5.158, 4.375, 8.629], [3.84, 2.599, 10.727], [2.539, 1.641, 11.132], [4.702, 6.044, 11.467], [3.773, 2.955, 5.862], [7.704, 4.504, 8.664], [10.345, 4.197, 15.213], [1.939, 2.746, 15.747], [3.962, 6.274, 6.14], [1.108, 8.76, 8.25], [2.518, 8.14, 10.254], [6.443, 4.4, 7.634], [5.823, 9.786, 6.684], [7.312, 9.922, 6.095], [7.786, 0.309, 10.667], [1.628, 7.661, 5.914], [8.935, 5.644, 12.244], [8.421, 1.505, 11.603], [0.986, 2.712, 8.742], [5.941, 8.342, 9.242], [6.418, 5.698, 6.641], [5.719, 9.681, 8.313], [2.893, 0.048, 11.347], [1.11, 8.934, 12.393], [4.353, 1.982, 8.32], [0.433, 1.247, 6.258], [5.031, 0.62, 6.21], [8.786, 10.09, 6.648], [9.93, 8.709, 12.254], [5.282, 8.548, 10.678], [3.627, 8.284, 12.584], [1.553, 7.498, 9.152], [9.752, 8.802, 6.385], [9.444, 0.815, 5.796], [1.853, 4.984, 5.819], [1.408, 4.277, 15.469], [0.699, 5.02, 10.459], [4.947, 7.532, 11.901], [9.528, 9.594, 13.515], [2.176, 2.169, 12.592], [5.984, 6.896, 14.416], [6.152, 3.13, 10.429], [0.121, 3.906, 9.389], [8.699, 10.322, 8.263], [7.549, 8.319, 9.492], [8.553, 2.825, 10.671], [7.373, 6.782, 15.19], [0.441, 6.548, 9.855], [1.556, 1.731, 9.883], [2.088, 3.343, 7.753], [2.196, 4.765, 10.87], [8.467, 9.653, 9.738], [4.822, 3.026, 9.485], [8.445, 5.045, 13.689], [9.318, 7.212, 12.417], [5.295, 6.881, 6.784], [6.083, 4.521, 20.474], [7.688, 1.098, 24.164], [7.36, 9.848, 22.35], [2.116, 4.703, 18.736], [4.602, 10.062, 20.074], [9.888, 1.364, 12.16], [10.129, 1.103, 24.113], [4.832, 9.854, 22.154], [3.168, 2.932, 18.185], [4.885, 6.173, 20.041], [0.998, 4.598, 22.639], [2.437, 4.597, 24.166], [4.879, 8.102, 24.112], [8.834, 6.348, 23.739], [0.598, 3.322, 18.336], [7.688, 4.598, 24.168], [2.111, 2.848, 22.351], [10.012, 3.008, 19.93], [3.628, 6.142, 15.752], [5.907, 9.721, 18.445], [7.099, 1.074, 18.343], [5.69, 8.112, 20.515], [2.438, 1.097, 24.165], [8.02, 4.635, 16.692], [3.271, 6.613, 18.937], [0.273, 1.123, 20.372], [7.36, 2.849, 22.352], [3.583, 6.347, 23.74], [3.584, 9.846, 23.739], [6.248, 4.599, 22.64], [0.877, 8.169, 20.492], [7.261, 4.441, 18.552], [7.275, 8.277, 18.961], [2.11, 9.848, 22.351], [0.833, 4.642, 20.521], [8.366, 8.24, 17.344], [1.928, 5.178, 16.722], [8.577, 0.456, 16.985], [5.259, 0.048, 14.382], [6.006, 1.092, 16.695], [3.303, 9.411, 18.725], [2.418, 4.95, 14.371], [4.53, 2.774, 19.956], [0.997, 1.098, 22.64], [8.834, 2.848, 23.741], [10.129, 4.603, 24.109], [10.083, 2.855, 22.155], [2.63, 7.895, 16.445], [7.689, 8.098, 24.165], [0.998, 8.098, 22.637], [8.834, 9.848, 23.74], [2.438, 8.097, 24.163], [10.082, 9.857, 22.154], [10.082, 6.357, 22.154], [1.975, 8.035, 18.249], [8.837, 4.886, 19.748], [8.213, 10.179, 19.482], [10.098, 6.392, 20.098], [2.11, 6.347, 22.351], [10.027, 9.763, 20.055], [6.248, 8.098, 22.639], [3.461, 1.15, 20.274], [6.247, 1.097, 22.639], [3.247, 0.837, 16.418], [7.361, 6.347, 22.353], [10.129, 8.103, 24.11], [0.691, 6.389, 18.487], [3.583, 2.847, 23.741], [4.833, 2.854, 22.157], [4.878, 4.602, 24.112], [4.879, 1.1, 24.111], [4.832, 6.357, 22.156], [4.981, 5.615, 14.209], [6.022, 1.123, 20.335], [0.706, 0.714, 13.653], [3.679, 4.386, 12.479], [5.881, 2.956, 18.382], [8.961, 5.69, 15.423], [4.598, 4.949, 16.885], [0.251, 9.361, 18.119], [8.345, 2.584, 18.95], [7.354, 1.614, 12.88], [0.551, 0.518, 15.952], [4.962, 2.722, 13.785], [7.748, 5.282, 11.183], [3.555, 4.526, 20.217], [1.726, 1.516, 17.286], [4.681, 2.76, 16.146], [8.779, 7.884, 20.214], [6.457, 6.378, 18.706], [5.492, 1.12, 12.902], [4.707, 9.691, 16.415], [9.597, 9.524, 16.463], [5.047, 7.68, 15.506]]}, "notes_on_the_results": {"known_limit": "Where our DFT code holds a lanthanide's 4f shell in the core, it uses pslibrary's PAW files with an added f projector. That projector was set by agreement with VASP, so a repeat in VASP isn't wholly independent. "}, "run_times": ["melt and quench of 2 cells with the learned potential PET-MAD, 64 runs (166 atoms): 2,149 to 7,914 s each on 4 vCPUs (AMD EPYC, Intel Xeon).", "r²SCAN relaxation in our DFT code, 128 runs (166 atoms): 129 to 959 s each on 16 vCPUs (AMD EPYC, Intel Xeon).", "HSE06 single point in our DFT code, 4 runs (166 atoms): 522 to 1,186 s each on 16 vCPUs (AMD EPYC, Intel Xeon)."]}